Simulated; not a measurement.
{"formula": "CuCrF5", "space_group": "C2/c", "property": "magnetic ordering temperature, exchange couplings and magnons", "method": {"name": "r²SCAN+U (U = 3 eV on Cu and 1 eV on Cr) fit to collinear orders' energies, with a classical Monte Carlo", "program": "The DFT code and UppASD 6.0.2", "known_error": "On oxides and fluorides with a U it was mostly too low, and came within a quarter of the measured ordering temperature for 7 of 9 in our first test but only 1 of 11 in a second, where it gave 0.1 to 2 times the measured one, and it was far too high for a ferromagnetic iodide."}, "notes": ["The couplings are from the energies of collinear orders, with the relaxed crystal held. 24 runs were made, in cells of up to 28 atoms. The k-meshes have 30 to 63 points.", "The Curie–Weiss temperature is much rougher than an ordering temperature, and can have the wrong sign where couplings compete.", "With a U the couplings and magnons may still be too strong. Classical spins order too low, which can hide that in the temperature.", "The remaining notes are on the crystal's structure and ground state.", "In our tests on five chlorides and bromides, the gap in r²SCAN with a U was up to 1.5 eV too narrow. We have tested no fluoride, whose gap may be several eV too narrow.", "r²SCAN+U can choose the wrong magnetic order, or give one to a crystal that really has none."], "structure": {"cell": {"a": 8.3, "b": 6.186, "c": 7.341, "beta": 116.15}, "sites": [["Cu", "4e", 0, 0.4726, 0.25], ["Cr", "4a", 0, 0, 0], ["F", "4e", 0, 0.0947, 0.25], ["F", "8f", 0.025, 0.2988, 0.9655], ["F", "8f", 0.2523, 0.044, 0.6373]], "relaxed_in": "r²SCAN+U (U = 3 eV on Cu and 1 eV on Cr)", "starting_structure": "a calculated one from the Open Quantum Materials Database"}, "values": {"neel_temperature_K": null}, "ground_state": {"method": "r²SCAN+U", "program": "dft", "energy_above_hull_meV_per_atom": 52, "magnetic_order": "antiferromagnetic"}, "notes_on_the_results": {"notes": ["Without a U, this fit gave KCuF₃ five times its measured temperature, so with spins on Cu none of the figures below is given as a value.", "They are fitted to E = −Σ J e·e over pairs of unit vectors, so a positive J favours parallel spins. There are 16 couplings, out to 6.2 Å, which take in those of longer bonds. Of the couplings, 9 are too small to tell from none, and taken as none. The fit misses the energies by 0.08 meV per spin, where those energies span 17 meV per spin. The spins are Cu 1.0 and Cr 3.0 μB, by the orders' net moments.", "The chief couplings in meV, each with the first atom's number of such neighbours and how their spins lie: Cu–Cr −3.67 (2 at 3.45 Å, opposed), +3.88 (2 at 3.74 Å, parallel), −0.90 (2 at 3.74 Å, opposed), −0.13 (2 at 5.24 Å, parallel); Cr–Cr −0.91 (2 at 3.67 Å, parallel), +0.38 (2 at 6.19 Å, parallel); Cu–Cu −0.55 (2 at 3.69 Å, parallel).", "All of one atom's couplings add up to: Cu +15.6, Cr +15.6 meV. In such a sum each counts as positive where it favours this order. In the model, parallel spins lie 9.1 meV per spin above this order, with the structure held.", "In the model this order is stable against every small turn, so no spiral, canting or other order lies lower.", "In a classical Monte Carlo (UppASD) it orders at 37 K, against 60 K in mean field. The Curie–Weiss temperature is −7.9 K.", "Magnons, by UppASD's linear spin-wave theory without anisotropy: their band is 36 meV wide, and long waves travel at 4.1 km/s in the fastest direction and 1.1 in the slowest.", "With the same couplings, quantum spins that all had one S would have mean-field and Curie–Weiss temperatures (S + 1)/S times as large as these classical ones. But the model's moments differ in size, and if the real spins do too, no such factor holds."]}, "run_times": {"this_property": ["r²SCAN+U single point, 19 runs (28 atoms, 30 k-points, spin-polarised): 10 to 30 s each on 16 vCPUs (AMD EPYC), summing to 5.1 min.", "r²SCAN+U single point, 5 runs (14 atoms, 63 k-points, spin-polarised): 17 to 32 s each on 4 vCPUs (AMD EPYC), summing to 1.9 min.", "UppASD, classical Heisenberg Monte Carlo temperature scan with the model's ground state and spin waves (8 spins and 44 couplings per cell, supercells of some thousands of spins): 20 s on 16 vCPUs (AMD EPYC).", "Together these used 94 vCPU-minutes."]}}